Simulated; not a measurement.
{"formula": "Ba3In2Sb4", "space_group": "Pnnm", "property": "refractive index and optical absorption", "method": {"name": "r²SCAN with spin–orbit coupling, by independent particles, with the shift that would give HSE06's gap without the coupling, and without excitons, local fields or phonons", "program": "dft"}, "notes": ["Optical spectrum by independent particles, in the DFT code with r²SCAN and spin–orbit coupling, on the structure that r²SCAN+rVV10 relaxed, without excitons, local fields or phonons. Each transition is smeared by 0.1 eV, which limits how well an onset is placed.", "The remaining notes are on the crystal's structure and ground state.", "The ground state's two gaps alone don't show whether spin–orbit coupling has inverted the bands.", "With spin–orbit coupling a gap in r²SCAN+rVV10 is usually too narrow, unless the bands are inverted, so it needn't be nearer the real one than the gap without."], "caution": "Some of these results are doubtful; see the notes after them.", "values": {"refractive_index_at_589_nm": null, "onset_of_direct_absorption_at_1_per_μm_eV": null}, "structure": {"cell": {"a": 7.653, "b": 18.324, "c": 4.843}, "sites": [["Ba", "2a", 0, 0, 0], ["Ba", "4g", 0.3007, 0.1989, 0], ["In", "4g", 0.1402, 0.4138, 0], ["Sb", "4g", 0.2292, 0.5666, 0], ["Sb", "4g", 0.2367, 0.8352, 0]], "relaxed_in": "r²SCAN+rVV10", "starting_structure": "a calculated one from the Alexandria database"}, "ground_state": {"method": "r²SCAN+rVV10", "program": "dft", "energy_above_hull_meV_per_atom": 11, "magnetic_order": "none"}, "notes_on_the_results": {"notes": ["Since the unshifted direct gap with the coupling is so narrow, none of the figures in these notes is given as a value.", "Every transition is moved up by 0.20 eV, which without the coupling would make the least direct gap 0.47 eV, as in HSE06. The coupling narrows r²SCAN's least direct gap by 0.16 eV, to 0.11 eV, which the shift makes 0.32 eV. It narrows r²SCAN's band gap by 0.16 eV, and the same change turns the 0.47 eV in HSE06 into 0.32 eV.", "Averaged over polarisations, absorption reaches 1 per μm (10⁴ cm⁻¹) at 0.32 eV, which is at the band gap of 0.32 eV, and 10 per μm at 1.73 eV. At 589 nm (2.10 eV) it is 17 per μm.", "The polarisations' onsets lie close together: their spread, from where one reaches 1 per μm to where all do, is 0.08 eV.", "Up to 7 eV, the mean ε₂, smoothed by 0.1 eV, has a peak of 15 at 2.8 eV.", "With the ions held, the mean permittivity is 15.02 in the static limit, for a long-wave index of 3.88 and a birefringence of 0.534. At 589 nm the mean refractive index is 4.00 (3.83 along a, 4.18 along b and 4.00 along c), with a birefringence of 0.353. That photon's energy lies above the direct gap, so the index there is the real part of a complex one, and can change fast with the wavelength. The mean index rises by 0.0557 from 656 to 486 nm, for an Abbe number of 54.0, which doesn't count, since the crystal absorbs at or near those wavelengths.", "Sunlight (AM1.5G) offers 68.7 mA/cm² above the band gap of 0.32 eV, of which a film 500 nm thick on a mirror, with no reflection at its front, absorbs 66.4. With only the radiative loss of a perfect absorber with that gap, the film's efficiency would be 5.6%.", "Without the coupling, by the same functional and shift, absorption would reach 1 per μm at 0.52 eV, which is 0.05 eV above its band gap of 0.47 eV; the spread between polarisations would be 0.34 eV; at 589 nm the absorption would be 16 per μm and the index 4.00; the film's efficiency would be 12.6%.", "The shift exceeds the unshifted direct gap with the coupling, so the strength of the absorption near the edge is uncertain. With the coupling the unshifted direct gap is under 0.15 eV. In this sum one k-point at so narrow a gap stands for its whole cell of the mesh, or is missed, so the absorption near the edge and the permittivity can be out several times over.", "The remaining notes are on the crystal's structure and ground state.", "In r²SCAN+rVV10, a gap as narrow as this crystal's is often half the real one, or less."], "on_the_method": {"known_error": "Our tests don't cover a spectrum that fails its checks."}}, "run_times": {"this_property": ["r²SCAN single point, 2 runs (18 atoms): 21 s (18 k-points) and 38 s (64 k-points) on 4 vCPUs (AMD EPYC).", "r²SCAN single point with band energies (18 atoms, 32 k-points, bands at 56 k-points): 25 s on 16 vCPUs (AMD EPYC).", "r²SCAN single point with band energies (18 atoms, 32 k-points, bands at 4 k-points): 30 s on 4 vCPUs (AMD EPYC).", "HSE06 single point with band energies, 2 runs (18 atoms, 18 k-points): 44 s (bands at 3 k-points) and 48 s (bands at 4 k-points) on 32 vCPUs (AMD EPYC).", "r²SCAN+SOC single point with band energies (18 atoms, 24 k-points, with a search for the band edges over many further k-points): 27 s on 16 vCPUs (AMD EPYC).", "r²SCAN+SOC ground state and band symmetries (18 atoms, 48 k-points): 7.5 min on 16 vCPUs (AMD EPYC).", "r²SCAN+SOC single point with independent-particle optics (18 atoms, 64 k-points, 512-point k-mesh for the optics, 288 empty bands): 86 min on 32 vCPUs (AMD EPYC).", "r²SCAN single point with independent-particle optics, 2 runs (18 atoms, 144 empty bands): 6.3 min (64 k-points, 512-point k-mesh for the optics) and 15 min (48 k-points, k·p interpolation between the k-points) on 16 vCPUs (AMD EPYC).", "Together these used 55 vCPU-hours."]}}